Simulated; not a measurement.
{"formula": "PbTe", "space_group": "Fm-3m", "property": "the gap and the moments in HISS, a hybrid with two range separations", "method": {"name": "a middle-range hybrid, starting from the crystal as relaxed in r²SCAN+rVV10", "program": "dft", "run_in": "HISS", "in_general": "HISS has exact exchange only at middle range (Lucero et al., 2012). Spin–orbit coupling and zero-point motion are left out. Allowing for those, in our tests it usually beat HSE06 in main-group semiconductors above 1.5 eV (tetrahedral ones mostly within 0.3), copper and silver halides, and wide-gap ionic crystals, though there it stays too narrow. Narrower gaps were too wide, and transition-metal oxides' by up to 3 eV. The DFT code gives the levels and the moments, and our own scripts find the band edges among them.", "caveats": ["Spin–orbit coupling, which is left out, may narrow or close this gap. In our tests on 186 insulators with lead, pooled over methods from PBE and r²SCAN to hybrids and G₀W₀, it took 0.3 eV off the gap in the median, and up to 1.4.", "The authors of HISS fitted its three parameters partly to the band gaps of a small set of solids, and this crystal may have been among them."]}, "notes": ["The DFT code calculated the crystal as relaxed in r²SCAN+rVV10, with no atom moved, in HISS, which has exact exchange only at middle range, on PBE: at most 36%, where two electrons are 0.8 Å apart, and none where they meet or are far apart."], "structure": {"cell": {"a": 6.492}, "sites": [["Pb", "4a", 0, 0, 0], ["Te", "4b", 0.5, 0.5, 0.5]], "relaxed_in": "r²SCAN+rVV10", "starting_structure": "a measured one from the Crystallography Open Database"}, "values": {"band_gap_by_HISS_in_eV": 1.26, "excess_of_the_least_direct_gap_over_the_band_gap_by_HISS_in_eV": 0}, "notes_on_the_results": {"notes": ["Band gap (HISS): 1.26 eV, direct, at L. Spin–orbit coupling, which is left out, may narrow or close this gap. In our tests on 186 insulators with lead, pooled over methods from PBE and r²SCAN to hybrids and G₀W₀, it took 0.3 eV off the gap in the median, and up to 1.4. r²SCAN+rVV10's own gap is 1.02 eV, and direct."]}, "run_times": {"this_calculation": ["HISS single point with band energies (2 atoms, 6×6×6 k-mesh, bands at 1 k-point): 63 s on 16 vCPUs (Intel Xeon)."]}}